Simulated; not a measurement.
{"formula": "Sr5Ta4O15", "space_group": "P-3c1", "property": "Seebeck coefficient against doping and temperature", "of": {"carriers": "holes"}, "method": {"name": "Boltzmann equation at a constant relaxation time, on r²SCAN's bands with spin–orbit coupling", "program": "The DFT code and BoltzTraP2 26.3.1", "known_error": "In our only tests with gaps over 1 eV in r²SCAN, on three oxides and TiCoSb, whose gaps reach 2.2 eV, it fell short of all 14 measured coefficients, typically by a third. Our checks add no k-points between the lines that a note describes, so a value can occasionally be off by several times what they show, above all where many bands cross near an edge, as in a supercell."}, "notes": ["Each mass is that of one parabolic band with as many holes and the same conductivity or Seebeck coefficient.", "The values without an axis are for grains of all orientations side by side.", "While one sign of carrier conducts, the coefficient depends on how the relaxation time changes with energy, and not on its length. The second set of values has scattering in proportion to the density of states, which in doped crystals missed measurements by more, nearly always falling short, and sometimes had the wrong sign.", "The highest power factor is sought among the dopings of 10¹⁷ to 10²¹ per cm³ that give the coefficient the carriers' own sign, and leave the Fermi level within 0.5 eV of the gap.", "Doping only moves the Fermi level in the static crystal's bands, which is crude at 10²¹ per cm³. Phonon drag and polarons are left out, and whether the crystal can be so doped or so heated isn't calculated.", "The remaining notes are on the crystal's structure and ground state.", "In a wide-gap oxide of Ti, V, Nb, Ta, Mo or W, the gap in r²SCAN is typically 0 to 15% below the measured edge of absorption, by our tests."], "caution": "Some of these results are doubtful; see the notes after them.", "structure": {"cell": {"a": 5.661, "c": 23.057}, "sites": [["Sr", "2a", 0, 0, 0.25], ["Sr", "4d", "1/3", "2/3", 0.0281], ["Sr", "4d", "1/3", "2/3", 0.3601], ["Ta", "4c", 0, 0, 0.0921], ["Ta", "4d", "1/3", "2/3", 0.1978], ["O", "6f", 0.4594, 0, 0.25], ["O", "12g", 0.1012, 0.3317, 0.4439], ["O", "12g", 0.1209, 0.3304, 0.6546]], "relaxed_in": "r²SCAN", "starting_structure": "a calculated one from the Materials Project"}, "values": {"net_doping_per_cm3": [1e+18, 1e+19, 1e+20, 1e+21], "seebeck_coefficient_microvolt_per_K": {"300 K": [802, 604, 405, 207], "600 K": [851, 653, 454, 255], "900 K": [881, 683, 484, 286]}, "seebeck_coefficient_with_scattering_by_density_of_states_microvolt_per_K": {"300 K": [800, 602, 404, 206], "600 K": [850, 651, 453, 254], "900 K": [881, 682, 484, 285]}, "seebeck_coefficient_by_axis_microvolt_per_K": {"a": {"300 K": [806, 607, 409, 210], "600 K": [852, 653, 455, 256], "900 K": [882, 683, 485, 286]}, "c": {"300 K": [null, null, null, null], "600 K": [null, null, null, null], "900 K": [null, null, null, null]}}, "conductivity_over_relaxation_time_1e18_per_ohm_m_s": {"300 K": [null, null, null, null], "600 K": [null, null, null, null], "900 K": [null, null, null, null]}, "conductivity_over_relaxation_time_by_axis_1e18_per_ohm_m_s": {"a": {"300 K": [0.0034, 0.034, 0.33, 3.2], "600 K": [0.0025, 0.025, 0.25, 2.5], "900 K": [0.0021, 0.021, 0.21, 2.0]}, "c": {"300 K": [null, null, null, null], "600 K": [null, null, null, null], "900 K": [null, null, null, null]}}, "fermi_level_below_the_valence_band_top_eV": {"300 K": [-0.19, -0.14, -0.07, -0.01], "600 K": [-0.43, -0.31, -0.19, -0.07], "900 K": [-0.68, -0.5, -0.32, -0.13]}, "conductivity_mass_in_electron_masses": {"300 K": [null, null, null, null], "600 K": [null, null, null, null], "900 K": [null, null, null, null]}, "seebeck_mass_in_electron_masses": {"300 K": [11, 11, 11, 10], "600 K": [8.0, 8.0, 7.9, 7.6], "900 K": [6.7, 6.7, 6.7, 6.5]}, "highest_power_factor_over_relaxation_time_1e10_W_per_m_K2_s": {"300 K": null, "600 K": null, "900 K": null}, "doping_at_that_power_factor_per_cm3": {"300 K": null, "600 K": null, "900 K": null}, "seebeck_coefficient_at_that_power_factor_microvolt_per_K": {"300 K": null, "600 K": null, "900 K": null}, "gap_of_these_bands_eV": 3.84}, "ground_state": {"method": "r²SCAN", "program": "dft", "energy_above_hull_meV_per_atom": 0, "magnetic_order": "none"}, "notes_on_the_results": {"notes": ["The holes are so heavy that they may hop rather than move in bands, which the calculation assumes.", "The bands have a gap of 3.84 eV, against a gap of 3.94 eV without spin–orbit coupling.", "The sums count the calculated bands' states within 1.2 eV of the band edges, with BoltzTraP2's limit on the Fermi function's argument (fd._FD_XMAX) set to 60. For the second set, our script finds the mean squared velocity at each energy in bins of 0.005 meV, on up to eight randomly shifted k-meshes.", "BoltzTraP2 interpolated the bands from 116 k-points that symmetry leaves distinct, and misses further points near the edges by about 4 meV. The crystal's lattice planes lie up to 23.1 Å apart, so each k-point near a band edge was put on a line of 16 across the zone, at right angles to those planes. As a check, the sums were repeated with lines of half as many, and with a Fourier series that is smoother from one line to the next, each time with other random shifts. That changes the given tables of Seebeck coefficients and conductivities by 3% or less, with a coefficient's size taken as at least 86 μV/K and at most 500. Any that it changes by over 5%, or doesn't give, is null, as is an axis's coefficient wherever its conductivity is. So is any mass or power factor that rests on one, or itself changes by over 10%, or whose best doping isn't settled.", "The remaining notes are on the crystal's structure and ground state.", "Learned potentials relaxed some other structures of this formula and put them higher, and DFT didn't calculate them, so one may still be lower."]}, "run_times": {"this_property": ["r²SCAN+SOC single point with band energies, 2 runs (48 atoms, 16 k-points): 63 s (bands at 16 k-points) and 2.0 min (bands at 37 k-points) on 16 vCPUs (Intel Xeon).", "r²SCAN+SOC single point with band energies (48 atoms, 16 k-points, bands at 101 k-points): 3.2 min on 16 vCPUs (Intel Xeon).", "BoltzTraP2, band interpolation and Boltzmann transport, 3 runs (48 atoms, 43 bands): from 36 s (60 irreducible k-points) to 2.0 min (116 irreducible k-points) on 4 vCPUs (AMD EPYC), summing to 3.8 min.", "Together these used 1.9 vCPU-hours."]}}